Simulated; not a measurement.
{"formula": "La12Co6Cu", "space_group": "Im-3", "property": "magnetic moments under pressure", "method": {"name": "r²SCAN, from cells of slightly less and more volume with the shape and atoms relaxed, at 0 K", "program": "dft", "known_error": "In our tests of r²SCAN on three strongly magnetic metals, the net moment's fall with pressure was within 12% of the measured one in two of them, but three times too small in YFe₂, and in 29 crystals whose d ln m/d ln V was 1 or more, another meta-GGA found no magnetic order in half, and typically differed by a factor of two in the rest."}, "notes": ["The remaining notes are on the crystal's structure and ground state.", "r²SCAN puts the magnetic metals Cr, Fe and Co too low in energy beside many of their compounds, so one that has been made can seem unstable, most of all where that element is among its competing phases.", "r²SCAN can give a metal moments that are too large, or that the real one lacks, and can choose the wrong order."], "caution": "Some of these results are doubtful; see the notes after them.", "structure": {"cell": {"a": 10.107}, "sites": [["La", "24g", 0, 0.1919, 0.3083], ["Co", "12e", 0.1127, 0, 0.5], ["Cu", "2a", 0, 0, 0]], "relaxed_in": "r²SCAN", "starting_structure": "a calculated one from the Alexandria database"}, "values": {"log_moment_slope_with_log_volume": 2.58, "hydrostatic_bulk_modulus_GPa": 35.1}, "ground_state": {"method": "r²SCAN", "program": "dft", "energy_above_hull_meV_per_atom": 92, "magnetic_order": "ferrimagnetic", "kind_of_order_is_decided_in_this_method": false}, "notes_on_the_results": {"notes": ["With 2% less and more volume (steps of 0.02 in ln V), and the shape and atoms relaxed, in the same magnetic order, the pressure changes by +0.73 and −0.68 GPa, which is a bulk modulus of 35.1 GPa.", "The integral of the spin density's size, which is 0.46 μB per atom, changes by −5.13% when squeezed and by +5.18% when stretched, so d ln m/d ln V is 2.58. The net moment changes by +0.006 and −0.014 μB per formula unit.", "Its elastic constants didn't settle whether the structure is mechanically stable, and these results are for it with its symmetry kept.", "The remaining notes are on the crystal's structure and ground state.", "The magnetic order is undecided, since the lowest states are too close to rank with confidence.", "A non-collinear magnetic order, of which none was calculated, is likely to be lower."]}, "run_times": {"this_property": ["r²SCAN relaxation in a fixed cell, 6 runs (19 atoms, 6×6×6 k-mesh, spin-polarised): from 87 s (3 steps) to 8.2 min (5 steps) on 16 vCPUs, summing to 26 min."]}}